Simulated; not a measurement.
{"formula": "CoFeS4", "space_group": "P2_1/c", "property": "band gap", "method": {"name": "HSE06, without phonons or spin–orbit coupling", "program": "dft", "known_error": "In our tests on 44 magnetic insulators of 3d metals, HSE06 missed the measured gap, mostly an edge of absorption, by 0.7 eV on average, and was usually too wide."}, "notes": ["The least direct gap is taken within one spin.", "If this gap lies between the filled and the empty d levels of Fe, HSE06 may overstate it, since in pyrite it sets such levels over 1 eV farther apart than GW does (Zhang and Jiang, 2021, Front. Chem. 9, 747972).", "HSE06 can open a false gap in a magnetic chalcogenide, pnictide or intermetallic compound of V, Cr, Fe, Co or Ni that is really a metal, or make a real gap far too wide: in one of our tests three times the measured one.", "Coordinates of k are in the reciprocal axes of the conventional cell.", "The remaining notes are on the crystal's structure and ground state.", "Without a U, r²SCAN can turn an insulating sulfide or selenide with moments into a metal, as r²SCAN did GaV₄S₈ in our tests, though most such metals had no gap in HSE06 either.", "r²SCAN can give a metal moments that are too large, or that the real one lacks, and can choose the wrong order."], "structure": {"cell": {"a": 5.448, "b": 5.474, "c": 5.482, "beta": 90.3}, "sites": [["Co", "2a", 0, 0, 0], ["Fe", "2d", 0.5, 0, 0.5], ["S", "4e", 0.116, 0.1094, 0.6075], ["S", "4e", 0.3912, 0.6156, 0.6153]], "relaxed_in": "r²SCAN", "starting_structure": "a calculated one from the Materials Project"}, "values": {"band_gap_eV": 0.55, "gap_type": "indirect", "valence_top_at": "Γ", "conduction_bottom_at": "zone-boundary point k = (0.5, 0.5, −0.5)", "least_direct_gap_eV": 0.8, "least_direct_gap_at": "Γ"}, "ground_state": {"method": "r²SCAN", "program": "dft", "energy_above_hull_meV_per_atom": 20, "band_gap_eV": 0.0, "magnetic_order": "ferromagnetic"}, "notes_on_the_results": {"notes": ["Both edges belong to the majority spin.", "The structure was relaxed as a metal's, since r²SCAN leaves it no gap."]}, "run_times": {"this_property": ["HSE06 single point with band energies, 4 runs (12 atoms, 5×5×5 k-mesh, spin-polarised): from 90 s (bands at 7 k-points) to 2.0 min (bands at 14 k-points) on 16 vCPUs (AMD EPYC), summing to 7.1 min.", "PBEsol+U single point, 2 runs (12 atoms, 3×3×3 k-mesh, spin-polarised): 9 s each on 4 vCPUs (AMD EPYC).", "PBEsol+U search for the lowest filling of the orbitals (12 atoms, 3×3×3 k-mesh, spin-polarised, light settings): 98 s on 4 vCPUs (AMD EPYC).", "Together these used 2.0 vCPU-hours."]}}